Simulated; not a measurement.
{"formula": "Li", "space_group": "Im-3m", "property": "sound speeds, the Debye temperature, and rough estimates of the thermal conductivity", "method": {"name": "Christoffel's equation for sound, starting from the crystal as relaxed in RPBE", "program": "dft", "run_in": "RPBE", "by_quantity": ["Debye temperature, longitudinal speed of sound, transverse speed of sound: RPBE, from the elastic constants"], "in_general": "The elastic constants, from strained cells in the ground state's own method, give the speeds and the Debye temperature. Cahill's model gives the conductivity of a glass, and Slack's formula a rough one for the crystal, with no scattering calculated and the anharmonicity guessed from Poisson's ratio. In our test on 51 measured crystals, with r²SCAN's elastic constants, Slack's was typically off by a factor of 2.6, either way. The ground state's own program gives the stresses. Our own scripts fit the elastic constants to them, and apply the published formulas."}, "structure": {"cell": {"a": 3.48}, "sites": [["Li", "2a", 0, 0, 0]], "relaxed_in": "RPBE", "starting_structure": "a measured one from the Crystallography Open Database"}, "values": {"longitudinal_sound_speed_of_a_polycrystal_in_km/s": 5.94, "shear_sound_speed_of_a_polycrystal_in_km/s": 2.87, "Debye_mean_of_the_sound_speeds_in_km/s": 2.89, "highest_sound_speed_in_any_direction_in_km/s": 7.16, "lowest_sound_speed_in_any_direction_in_km/s": 1.29, "acoustic_impedance_of_a_polycrystal_in_MRayl": 3.3, "Debye_temperature_from_the_elastic_constants_in_K": 312, "least_lattice_thermal_conductivity_at_300_K_by_Cahill's_model_in_W/(m_K)": 0.76, "lattice_thermal_conductivity_at_300_K_by_Slack's_formula_in_W/(m_K)": null}, "notes_on_the_results": {"notes": ["Sound, from the elastic constants by the DFT code's RPBE: in a polycrystal 5.94 km/s lengthwise and 2.87 in shear, from a bulk modulus of 13.3 GPa, a shear modulus of 4.5 GPa and a density of 0.55 g/cm³. Its acoustic impedance is 3.3 MRayl.", "The three waves' speeds in km/s are 5.15, 4.50 and 4.50 along a. Over all directions they range from 1.29 to 7.16.", "Debye temperature: 312 K, from a mean speed of 2.89 km/s, which is over the single crystal's directions and weights the slowest waves most.", "Cahill's model gives 0.76 W/(m K) at 300 K for the conductivity that its lattice would have as a glass, which is roughly the least that it could have.", "In RPBE it is a metal, whose electrons carry and scatter heat, so Slack's estimate is left out."]}, "run_times": {"this_calculation": ["RPBE relaxation in a fixed cell for the elastic constants, 2 runs (1 atom, 27×27×27 k-mesh, 1 step): 3 to 4 s each on 4 vCPUs (AMD EPYC)."]}}